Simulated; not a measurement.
{"formula": "Na2Te", "space_group": "Fm-3m", "property": "an insulator's quasiparticle gap, as photoemission measures it", "method": {"name": "G₀W₀, starting from the crystal as relaxed in r²SCAN+rVV10", "program": "dft", "settings": {"start": "PBE"}, "as_run": ["G₀W₀ from PBE, by the DFT code, on the structure that r²SCAN+rVV10 relaxed in the DFT code, with the screening's full dependence on frequency and without spin–orbit coupling or phonons."], "by_quantity": ["band gap, least direct gap: G₀W₀ from PBE"], "in_general": "One step of many-body perturbation theory corrects a starting functional's band edges for screened exchange and correlation. Excitons, phonons and spin–orbit coupling, which usually lower absorption edges, are left out. Started from r²SCAN it averaged 0.1 eV above 24 simple solids' measured gaps, and started from HSE06 0.3, scattering by 0.2. From r²SCAN, shallow filled d levels left gaps too narrow, by 1.4 eV in CuCl and 0.5 in ZnO, probably partly because our basis is incomplete. The DFT code calculates the quasiparticle levels. Our own scripts extrapolate them in plane waves and k-points, interpolate the corrections onto the crystal's denser bands, and for heavy atoms may estimate spin–orbit coupling from its effect in r²SCAN.", "caveats": ["One step of GW depends on its start. From PBE it usually leaves gaps too narrow, most with shallow filled d levels, or where it more than doubles PBE's gap."]}, "notes": ["G₀W₀ from PBE, by the DFT code, on the structure that r²SCAN+rVV10 relaxed in the DFT code, with the screening's full dependence on frequency and without spin–orbit coupling or phonons."], "structure": {"cell": {"a": 7.24}, "sites": [["Na", "8c", 0.25, 0.25, 0.25], ["Te", "4a", 0, 0, 0]], "relaxed_in": "r²SCAN+rVV10", "starting_structure": "a measured one from the Crystallography Open Database"}, "values": {"band_gap_by_G₀W₀_from_PBE_in_eV": 3.64, "least_direct_gap_by_G₀W₀_from_PBE_in_eV": 3.64, "excess_of_the_least_direct_gap_over_the_band_gap_by_G₀W₀_from_PBE_in_eV": 0}, "notes_on_the_results": {"notes": ["Band gap by G₀W₀: 3.64 eV, direct, at Γ. Other k-points, in another valley or along a flat band, lie so near an edge in energy that whether the gap is direct is too close to tell. Taken at face value, the valence band is 0.03 eV lower at a point near k = (0.21, 0.21, 0.04) than at Γ. Here k is in the reciprocal axes of the conventional cell.", "In PBE, G₀W₀'s two edge states lie 2.13 eV apart. With bare exact exchange in place of PBE's exchange and correlation they would lie 7.8 eV apart, so screening takes back 4.2 eV. The quasiparticles' weights Z are 0.76 at the top and 0.80 at the bottom.", "Convergence: 128 k-points, with the screening and the empty bands cut off at 100 eV, give an unconverged 3.47 eV. Extrapolating the mesh, from 64 and 128 points, changes that by +0.02 eV. Extrapolating the basis, by runs with harder PAW files and cutoffs of up to 400 eV on a coarser mesh, and by a remainder that is fitted to higher cutoffs in small cells, changes it by +0.15 eV. The numerical error is about ±0.06 eV, mostly from the basis.", "Spin–orbit coupling narrows r²SCAN's gap by 0.23 eV."], "on_the_method": {"caveats": ["The numerical error is about ±0.06 eV, mostly from the basis."], "uncertainty_of_the_calculation": {"band gap": "0.06 eV"}}}, "run_times": {"this_calculation": ["G₀W₀@PBE quasiparticle energies with their ground state, 7 runs (3 atoms): from 3 s (2×2×2 k-mesh, 232 bands, 100 eV screening cutoff) to 3.5 min (2×2×2 k-mesh, 1,740 bands, 400 eV screening cutoff) on 4 vCPUs (AMD EPYC), summing to 5.5 min.", "r²SCAN single point, 2 runs (3 atoms): 2 s (5×5×5 k-mesh) and 3 s (432 k-points) on 4 vCPUs (AMD EPYC).", "r²SCAN single point with band energies, 2 runs (3 atoms, 5×5×5 k-mesh): 3 s (bands at 29 k-points) and 3 s (bands at 2 k-points) on 4 vCPUs (AMD EPYC).", "r²SCAN+SOC single point with band energies (3 atoms, 5×5×5 k-mesh, with a search for the band edges over many further k-points): 4 s on 4 vCPUs (AMD EPYC).", "Together these used 23 vCPU-minutes."]}}